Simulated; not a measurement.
{"material": "amorphous Ge₃₁Si₂₂Te₃₀Se₁₇", "family": "selector and phase-change alloys", "design": {"base": "Te", "second": "Ge", "second_percent": 31, "third": "Se", "third_percent": 17, "fourth": "Si", "fourth_percent": 22}, "nominal_atomic_percent": {"Ge": 31.0, "Se": 17.0, "Si": 22.0, "Te": 30.0}, "method": "One cell of this glass, which learned potentials quenched from the melt and DFT then relaxed. One cell's values scatter about the glass's. The melts were cooled under a load, which was chosen to bring six trial glasses near their measured densities. So fast a quench leaves more disorder than a real glass has, and the composition may really crystallise or unmix. VASP then calculated the cells in r²SCAN+rVV10 at one k-point, without spin. A cell counts as relaxed if no force is over 0.15 eV/Å. A learned potential proposes how the ions follow a strain or a field, and directions in which it slides are pinned. That can leave one cell's modulus a fifth too high. The moduli are Voigt's averages, an upper bound. Neighbours are counted within 0.4 Å of the sum of their covalent radii but not across four-membered rings, and their means are over the atoms. The mean bond length averages each kind of bond's median. The formation energy is from the elements' crystals and molecules, whose runs had their own cutoff and k-meshes, with no correction. The electrons' responses are plain r²SCAN's. The spectrum is of independent electrons on a finer mesh, with the empty bands raised by HSE06's shift. Tauc's line is fitted where α is 100,000 to 400,000 per cm. The index is at 1550 nm, from that spectrum alone. The index leaves out the defects' absorption, below the Tauc gap or under 0.25 eV in r²SCAN. A nearly gapless cell's index can be a fifth from the others'.", "check_against_measurements": {"summary": "Against measurements on chalcogenide films and glasses, this method's mean error, and its root-mean-square error in a change, were: density 3% low and 4% (32 cases, and 1 with no value); Young's modulus 14% low and 20% (32 cases); index 7% high and 11% (18 cases); dielectric constant κ 4% high and 24% (8 cases, and 2 with no value); Tauc gap 22% low and 29% (27 cases). Over amorphous materials of all sorts, they were 1% high and 2% for 50 bond lengths, and 1% high and 13% for 53 coordination numbers. Between like materials the Tauc gap did no better than predicting no change. There were too few cases to judge dielectric constant κ. No formation energy or thermal conductivity was compared.", "properties": {"density": {"bar": "met", "least_change_taken_as_resolved": "10%"}, "Young's modulus": {"bar": "missed, with an error in a change of 20%, against a bar of 13% and 44% for predicting no change", "least_change_taken_as_resolved": "22%"}, "refractive index": {"bar": "missed, with an error in a change of 11%, against a bar of 3.5% and 22% for predicting no change", "least_change_taken_as_resolved": "13%"}, "mean bond length": {"bar": "missed, with an error in a change of 2.7% among films, against a bar of 2% and 22% for predicting no change", "least_change_taken_as_resolved": "4%"}, "mean coordination number": {"bar": "missed, with an error in a change of 13% (15% among films), against a bar of 10% and 69% for predicting no change", "least_change_taken_as_resolved": "17%"}}, "failed": {"Tauc gap, between like materials": "an error in a change of 29%, against a bar of 9% and 24% for predicting no change"}}, "atoms_in_the_cell": {"Ge": 31, "Se": 17, "Si": 22, "Te": 30}, "density_g_per_cm3": 4.534, "youngs_modulus_gpa": 30.806, "mean_coordination": 3.06, "mean_bond_length_angstrom": 2.497, "formation_energy_ev_per_atom": -0.011, "static_dielectric_constant": 14.178, "refractive_index": 3.44, "tauc_gap_ev": 0.994, "bulk_modulus_gpa": 21.383, "shear_modulus_gpa": 12.226, "electronic_dielectric_constant": 10.455, "hse06_gap_between_levels_at_gamma_ev": 1.083, "failures": [], "structure_from_the_learned_potential": {"cubic_cell_side_angstrom": 14.367, "positions_angstrom": {"Ge": [[4.812, 5.254, 11.821], [7.543, 1.755, 13.994], [1.469, 11.442, 2.445], [13.749, 10.586, 1.435], [10.438, 7.463, 4.152], [5.728, 13.853, 4.785], [12.317, 8.826, 4.598], [2.345, 12.394, 7.726], [7.866, 0.571, 5.688], [11.43, 8.096, 11.953], [8.893, 6.533, 10.502], [5.226, 0.995, 13.918], [0.98, 2.28, 11.831], [7.016, 7.385, 5.295], [13.298, 12.222, 14.075], [10.839, 5.346, 3.036], [5.951, 4.79, 8.741], [13.294, 5.024, 3.419], [12.672, 9.634, 6.907], [1.938, 3.897, 5.806], [2.476, 13.245, 1.018], [3.663, 2.175, 6.654], [4.987, 5.933, 5.253], [9.111, 7.479, 8.199], [9.215, 6.384, 5.924], [0.027, 6.033, 8.972], [2.244, 5.533, 1.987], [2.761, 10.451, 12.695], [12.821, 9.914, 10.744], [7.163, 4.795, 10.951], [12.241, 13.768, 11.007]], "Se": [[11.617, 11.825, 12.42], [6.855, 8.532, 7.584], [8.68, 13.995, 13.921], [8.441, 12.564, 6.47], [9.854, 2.021, 10.89], [7.295, 12.041, 10.016], [0.188, 4.371, 1.546], [7.115, 9.411, 4.056], [14.309, 12.828, 10.025], [11.843, 12.487, 4.541], [6.312, 4.276, 6.44], [6.669, 2.856, 3.471], [12.442, 13.954, 1.069], [2.219, 0.534, 7.963], [5.356, 5.56, 14.201], [9.777, 4.756, 13.463], [7.786, 6.975, 1.555]], "Si": [[14.323, 1.071, 7.635], [8.108, 2.952, 1.656], [10.67, 0.634, 0.029], [12.008, 10.675, 3.085], [13.314, 11.857, 6.212], [1.396, 7.759, 1.823], [14.146, 8.518, 0.279], [5.372, 12.516, 11.194], [8.866, 8.594, 2.821], [9.089, 5.07, 1.287], [13.26, 13.407, 8.041], [4.902, 13.245, 0.652], [8.462, 3.206, 12.264], [3.322, 4.594, 0.097], [3.684, 2.397, 0.766], [4.414, 2.711, 2.984], [2.064, 5.33, 7.717], [5.334, 7.131, 8.69], [13.95, 3.942, 5.447], [6.829, 12.997, 7.972], [11.547, 1.428, 12.348], [3.32, 4.616, 3.976]], "Te": [[10.862, 13.624, 8.797], [3.443, 0.652, 4.19], [3.463, 7.378, 6.936], [10.354, 1.897, 2.224], [6.578, 1.083, 8.055], [10.438, 9.768, 8.295], [6.356, 12.558, 2.578], [1.266, 11.479, 5.164], [1.365, 12.813, 13.007], [9.787, 3.993, 5.042], [3.512, 11.168, 10.117], [1.832, 4.923, 12.474], [5.837, 11.465, 13.462], [4.854, 11.97, 6.611], [11.426, 5.935, 10.439], [1.444, 1.286, 1.123], [12.686, 5.484, 6.982], [0.261, 8.785, 8.394], [13.31, 1.514, 5.36], [3.202, 9.494, 2.097], [9.9, 10.592, 1.666], [0.587, 8.826, 12.226], [4.749, 7.827, 10.99], [0.117, 7.4, 4.094], [4.589, 0.558, 11.42], [8.837, 8.598, 12.043], [12.114, 7.114, 0.018], [13.12, 3.198, 13.02], [13.919, 2.803, 9.421], [3.551, 3.831, 9.188]]}}, "structure_relaxed_by_dft": {"cubic_cell_side_angstrom": 14.333, "positions_angstrom": {"Ge": [[4.786, 5.117, 11.762], [7.511, 1.788, 13.953], [2.008, 11.138, 2.634], [14.05, 10.663, 1.593], [10.518, 7.468, 4.114], [5.778, 13.848, 4.699], [12.423, 8.84, 4.548], [2.157, 12.263, 7.358], [7.929, 0.484, 5.717], [11.327, 8.161, 12.177], [8.972, 6.511, 10.394], [5.215, 0.962, 13.826], [1.089, 2.261, 11.656], [6.982, 7.451, 5.227], [13.448, 12.203, 14.12], [10.848, 5.294, 3.068], [5.981, 4.75, 8.721], [13.299, 5.079, 3.419], [12.699, 9.67, 6.866], [1.902, 3.831, 5.712], [2.48, 13.056, 0.996], [3.557, 2.1, 6.637], [5.015, 5.892, 5.146], [9.096, 7.519, 8.124], [9.175, 6.473, 5.852], [0.166, 6.236, 8.962], [2.186, 5.389, 1.92], [2.676, 10.485, 12.697], [12.693, 9.896, 10.891], [7.202, 4.863, 10.986], [12.129, 13.686, 11.111]], "Se": [[11.651, 11.705, 12.549], [6.819, 8.559, 7.563], [8.672, 13.988, 13.846], [8.374, 12.45, 6.513], [9.915, 2.156, 10.926], [7.127, 11.875, 9.933], [0.1, 4.25, 1.561], [7.24, 9.5, 4.029], [14.093, 12.774, 9.962], [11.394, 12.315, 4.547], [6.317, 4.256, 6.409], [6.681, 2.861, 3.503], [12.351, 13.8, 1.175], [2.108, 0.439, 7.935], [5.373, 5.438, 14.195], [9.892, 4.732, 13.547], [7.767, 6.938, 1.652]], "Si": [[14.183, 1.064, 7.631], [8.086, 2.933, 1.682], [10.662, 0.61, 0.098], [12.093, 10.679, 3.037], [12.976, 11.974, 6.217], [1.46, 7.633, 1.74], [14.105, 8.546, 0.389], [5.221, 12.359, 11.138], [8.945, 8.603, 2.778], [9.087, 5.045, 1.351], [12.926, 13.445, 8.065], [4.879, 13.187, 0.588], [8.505, 3.275, 12.314], [3.302, 4.521, 0.02], [3.659, 2.342, 0.702], [4.456, 2.677, 2.91], [2.06, 5.29, 7.636], [5.342, 7.082, 8.677], [13.865, 4.05, 5.482], [6.676, 12.873, 7.925], [11.549, 1.414, 12.4], [3.308, 4.546, 3.893]], "Te": [[10.597, 13.675, 8.996], [3.464, 0.634, 4.13], [3.512, 7.299, 6.85], [10.263, 1.81, 2.317], [6.561, 1.013, 8.036], [10.432, 9.778, 8.209], [6.436, 12.613, 2.48], [0.754, 12.494, 4.993], [1.356, 12.953, 12.873], [9.766, 4.048, 5.154], [3.324, 11.088, 10.096], [1.777, 4.952, 12.395], [5.815, 11.374, 13.403], [4.754, 11.911, 6.387], [11.541, 6.087, 10.554], [1.492, 1.18, 1.271], [12.692, 5.633, 7.052], [0.439, 8.954, 8.26], [13.159, 1.642, 5.384], [3.508, 8.979, 1.604], [10.014, 10.538, 1.541], [0.526, 8.788, 12.267], [4.69, 7.75, 10.977], [0.283, 7.428, 4.106], [4.515, 0.485, 11.354], [8.704, 8.48, 12.065], [12.085, 7.1, 0.207], [13.246, 3.1, 12.962], [13.88, 2.832, 9.378], [3.555, 3.796, 9.149]]}}, "run_times": ["melt and quench on a learned NEP in LAMMPS, and an anneal on PET-MAD-S 1.6, 6 runs (100 atoms): 774 to 1,319 s each on 4 vCPUs (AMD EPYC, Intel Xeon).", "r²SCAN+rVV10 relaxation in VASP, 6 runs (100 atoms): 383 to 1,092 s each on 16 vCPUs (AMD EPYC, Intel Xeon).", "r²SCAN response to a field in VASP, 4 runs (100 atoms): 1,848 to 2,150 s each on 16 vCPUs (AMD EPYC).", "r²SCAN+rVV10 force constants in VASP, 4 runs (100 atoms): 426 to 737 s each on 16 vCPUs (AMD EPYC, Intel Xeon).", "r²SCAN+rVV10 elastic constants in VASP, 6 runs (100 atoms): 561 to 912 s each on 16 vCPUs (AMD EPYC, Intel Xeon).", "HSE06 levels in VASP, 4 runs (100 atoms): 128 to 230 s each on 16 vCPUs (AMD EPYC, Intel Xeon).", "r²SCAN optical spectrum in VASP, 4 runs (100 atoms): 400 to 689 s each on 16 vCPUs (AMD EPYC, Intel Xeon)."]}